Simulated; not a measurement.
{"formula": "Ti4Ni2O", "space_group": "Fd-3m", "property": "relaxed structure and ground state", "method": {"name": "PBE", "program": "dft", "in_general": "The crystal is relaxed with density functional theory in a plane-wave PAW code, using PBE, a GGA functional, with spin. DFT starts from a learned potential's guess (PET-MAD or PET-OMat) where that lies near the starting structure, and from the starting structure too where the guess goes far. A few collinear magnetic orders are tried wherever a moment survives, and the relaxation keeps the starting symmetry unless such an order lowers it. All this is at 0 K, for perfectly ordered crystals, without zero-point energy, spin–orbit coupling, a Hubbard U or long-range dispersion forces."}, "values": {"volume_Å3_per_atom": 12.98, "density_g_per_cm3": 5.94, "formation_energy_eV_per_atom": -1.068, "band_gap_eV": 0.0, "magnetic_order": "antiferromagnetic", "net_spin_moment_μB_per_formula_unit": 0.0, "largest_atomic_spin_moment_μB": 0.15}, "structure": {"origin_choice": 2, "cell": {"a": 11.329}, "sites": [["Ti", "16c", 0, 0, 0], ["Ti", "48f", 0.4424, 0.125, 0.125], ["Ni", "32e", 0.2115, 0.2115, 0.2115], ["O", "16d", 0.5, 0.5, 0.5]], "relaxed_in": "PBE", "starting_structure": "a measured one from the Crystallography Open Database", "before_relaxation": {"space_group": "Fd-3m", "origin_choice": 2, "cell": {"a": 11.328}, "sites": [["Ti", "16c", 0, 0, 0], ["Ti", "48f", 0.437, 0.125, 0.125], ["Ni", "32e", 0.209, 0.209, 0.209], ["O", "16d", 0.5, 0.5, 0.5]]}}, "measured": ["Measured at an unlisted temperature: a = 11.328 Å (Transactions of the Metallurgical Society of AIME 227, 674, 1963; COD 1527849). The relaxed volume is the same. In the measured cell, the relaxed fractional coordinates put every atom within 0.07 Å of its measured place."], "notes_on_the_results": {"notes": ["Relaxed Ti₄Ni₂O: space group Fd-3m, 28 atoms in the primitive cell, 12.98 Å³ per atom, 5.94 g/cm³", "Neighbours: Ti1 has 6 Ni at 2.47 Å and 6 Ti at 2.96 Å [icosahedron]. Ti2 has 2 O at 2.11 Å (144° apart), 4 Ni (2 at 2.63 and 2 at 2.96 Å) and 10 Ti (4 at 2.93, 2 at 2.96 and 4 at 3.03 Å). Ni has 9 Ti (3 at 2.47, 3 at 2.63 and 3 at 2.96 Å) and 3 Ni at 2.77 Å. O has 6 Ti at 2.11 Å [OTi₆ octahedron].", "Formation energy: −1.068 eV per atom, from hcp Ti (space group P6_3/mmc), ferromagnetic fcc Ni (space group Fm-3m) and O₂ molecules.", "Magnetism: undecided, since the lowest states are too close to rank with confidence. One has a net moment of 1.0 μB per formula unit, and the results here are for another, which is antiferromagnetic, with no net moment. Spins are parallel out to 2.93 Å, and opposed in all of the Ni–Ti2 pairs at 2.96 Å and in all of the Ti2–Ti2 pairs at 3.03 Å. The pairs that O bridges at over 140° are Ti–O–Ti at 4.21 Å (180°), all opposed. The moments within atomic spheres, whose radii are about 0.4 of each atom's shortest bond and so grow with it, are Ti2 ±0.15, Ni ±0.08 μB. DFT often gives a metal weak moments that the real one lacks, so these may not be real.", "This is the lowest state found from 14 collinear starts. On the structure relaxed from parallel spins, rougher runs with fewer k-points give the states these energies in meV per magnetic atom, by the share of Ti2–Ti2 pairs that are opposed: this order (all at 3.03 Å and all at 4.21 Å), −1.7; parallel (0.1 μB on Ti), 0; no moments, +1.0. With the full k-points, and relaxed only where that promised a gain, this state lies 1.7 meV per magnetic atom below parallel spins. This order promised next to none, so its structure is the one to which the parallel start relaxed. The atoms that count as magnetic here are 3/4 of the Ti and all of the Ni.", "Band gap (PBE): none, so it is a metal. The density of states at the Fermi level, averaged over about 0.1 eV, is 1.02 per eV per atom."]}, "run_times": {"this_calculation": ["PBE single point, 11 runs (28 atoms): from 18 s (5×5×5 k-mesh, light settings) to 64 s (5×5×5 k-mesh, spin-polarised, light settings) on 4 vCPUs (Intel Xeon), summing to 7.2 min.", "PBE single point, 8 runs (spin-polarised): from 9 s to 2.5 min (both of those: 28 atoms, 5×5×5 k-mesh, light settings) on 16 vCPUs, summing to 6.6 min.", "PBE relaxation (28 atoms, 5×5×5 k-mesh, spin-polarised, 5 steps): 34 s on 16 vCPUs (Intel Xeon).", "PBE single point with band energies (28 atoms, 6×6×6 k-mesh, bands at 29 k-points, spin-polarised): 48 s on 16 vCPUs (Intel Xeon).", "Together these used 2.6 vCPU-hours."]}}